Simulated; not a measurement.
{"film": "amorphous In–Sn–Zn oxide (In:Sn:Zn = 4:1:1)", "defect": "one H in an oxygen vacancy", "series": "Single H atoms in oxygen vacancies in amorphous In–Sn–Zn oxide (In:Sn:Zn = 4:1:1), from site to site", "method": "Plane-wave PAW DFT in our DFT code, at the one k-point (¼, ¼, ¼) and at the film's own fixed lattice. r²SCAN found the structures, with the middle of a smooth cutoff at 330 eV in the searches and then at 540 eV. HSE06, DD-PBE0 and HISS are single points at those structures, at 510 eV. DD-PBE0 has 1/ε∞ = 0.248 of exact exchange, by the film's calculated ε∞, and HISS is a double range-separated hybrid. An even number of electrons was relaxed without spin, and then tested for a lower magnetic state in r²SCAN, but in the hybrids only at saddles with a narrow gap. \"HSE06, relaxed\" is no single point, but has each structure converged again in HSE06. At each charge DFT relaxed starting structures about the site, and for a full shell that stayed there a learned potential proposed more. The lowest form at the site was taken, which needn't be the lowest in the cell. Where hops were searched, it then settled, step by step, into any lower minimum that it reaches with its electrons kept, either over less than 0.2 eV or, if that minimum is no hop away, by a way no higher than its lowest hop. Values are for the settled form unless they say otherwise. Only forms with the H on metal were searched, and a hydroxyl beside trapped electrons may lie lower, as one did by 1.1 eV in r²SCAN in a cell of amorphous SnO₂. Further electrons count as the defect's if a metal within 4.2 Å of the H has a good share of them, so their trap may be a new bond beside it. Some starts at −1 moved metals, an O or the H by 1 to 3 Å to make room for one, and how fast such a form arises is unknown. The learned potential followed up only the first round of those starts, and only where that gave a new or lower form. A formation energy has the Fermi level at the conduction edge, counts O from ½O₂ and H from ½H₂ at rest, and has Kumagai and Oba's correction for a charge's images. A level (q/q′) is the Fermi level at which those charges tie. Levels are counted from the same method's conduction edge in the perfect cell, with its atoms at rest, so a negative one is in the gap and a positive one in the band. That edge is at Γ, from a 2×2×2 mesh. Electrons that spread over more than a quarter of the atoms are the band's, and give no value. Atoms' shares and charges, lengths and harmonic wavenumbers are r²SCAN's. A free energy adds the ideal gas and three modes for each atom that comes or goes, and no other change in the film's vibrations or edges. To see whether the glass itself had relaxed, each full shell's form was undone, with any missing O put back in the best of up to 25 holes. A form one hop away wasn't, and may include such a gain. It's the end of one of the lowest few hops, and others may end lower. A metal counts as bonded to O and to H within 2.65 and 2.45 Å for In, 2.6 and 2.35 Å for Sn and 2.5 and 2.25 Å for Zn. A bond to O is broken or made if it passes that by 0.15 Å on both sides. Coordinates are in Å from the O, the vacant site, the H or the middle of two H.", "film's_making": "The film is modelled by 6 cubic and periodic cells of 150 atoms, with no surface and no hydrogen of their own. They're fully oxidised (In at +3, Sn at +4, Zn at +2), so no cation dopes them, and they have no carriers. A learned potential cooled each from a melt, at 30 K/ps from 1,900 to 700 K, at no pressure. Its cations began mixed at random, and cells so small can't show whether they would separate. r²SCAN relaxed the cells to zero pressure, though a cube keeps a shear stress, mostly of 1 to 2 GPa, and aged them: it put a vacancy (neutral, and +2) or a proton at each O, or a hydride beside each metal atom, relaxed, undid that and relaxed again, and kept forms that were over 0.04 eV lower with no O–O or metal–metal bond. A wider search can still find lower ones. A sputtered or ALD film isn't made so, and its structure may differ.", "known_errors": "A random sample of defects was repeated, across some tens of amorphous oxides of In or Sn with various other cations. At the same structures, 34 r²SCAN levels differed in VASP by 0.03 eV, and 70 formation energies by 0.05 (root mean squares; 2 and 4% of the gap). From each method's conduction edge, 136 levels lay on average 0.53 eV higher in r²SCAN than in the RPA with G₀W₀'s edge, and 0.38 higher in HSE06 (20 and 14% of G₀W₀'s gap). DD-PBE0's and HISS's differed from the RPA's by 2 and 4% of it (root mean squares), though their gaps are 19 and 23% wider. None of those was a one-electron level, or that of a hydroxyl's own search. The following tests are of the same methods in amorphous In–Ga–Zn oxides, and not in this film. At 34 sites r²SCAN's search was repeated with twice the effort and another seed. Of their 60 forms, 49 kept their energy within 0.05 eV. Seven came out lower, by up to 0.4 eV (about 30% of r²SCAN's gap), and four higher, by up to 0.75. Forms in five compositions were relaxed again in cells eight times as large, in r²SCAN at the lower cutoff and with no new search. Some bare vacancies then gave their electrons to the band, and fell by 0.4 to 1.5 eV (30% of r²SCAN's gap or more), so the small cell can hold forms that a film wouldn't. They were all three neutral ones whose filled level lay within 0.3 eV of the conduction edge, three of 13 from there to 0.7, and seven of nine at +1 within 0.6, but none of 13 deeper forms. With electrons kept at the defect, 39 levels moved by 0.05 eV (root mean square; 4% of that gap), and 81 formation energies by 0.06, but 20 others, in which more than five atoms move over 0.5 Å, by 0.18 (15%). Those tests were made before starts that rearrange the film were added at −1. With about twice the starts, that form's energy then stayed within 0.05 eV at 11 of 16 sites, fell at two, by up to 0.7 eV (about half of r²SCAN's gap), and rose at three, by up to 0.5. In cells eight times as large, 20 forms with two electrons trapped beside one H were relaxed again too. Five of the nine whose filled level lay over r²SCAN's conduction edge or within 0.3 eV of it gave them to the band, but none of 11 deeper ones. With their electrons kept, their levels moved by 0.05 eV (root mean square; 3% of r²SCAN's gap).", "lab_check": "Nothing that this method gives for defects in this film has been checked against measurements. Against six measured amorphous oxides with Sn or Mg, HSE06's gaps were on average 31% too narrow, and HISS's and DD-PBE0's 12 and 15% off (root mean squares). What follows is of the same method in oxides of In, Ga and Zn alone. We found no measured thermodynamic level or formation energy of this defect in an amorphous film, so those and their trends with composition are unchecked. In crystalline ZnO, r²SCAN makes H on an O site a shallow donor, as is observed. Five of hydrogen's harmonic wavenumbers in crystalline ZnO and In₂O₃ were 5.3% from measured ones in r²SCAN (root mean square, with the stretches' anharmonicity taken out), which just misses our bar of 5%. This defect's two were 8% low and 5% high. HSE06's gap of amorphous InGaZnO₄ is 21% under measured ones, and DD-PBE0's and HISS's are 8 to 9% over.", "cell": {"atoms": "In40 Sn10 Zn10 O90", "side_Å": 12.41, "film's_density_g/cm³": 6.72}, "site": "cell 3, site 74 (In2Sn), an O that was chosen at random, apart from its cell's others", "that_O_in_the_perfect_film": {"its_metals_(and_how_many_O_each_has)": "Sn at 2.00 Å (5 O), In at 2.16 Å (6 O), In at 2.18 Å (6 O)", "Bader_charge_e": -1.28, "electron's_potential_energy_over_the_mean_at_O_eV": 0.47, "atoms_within_3.5_Å_xyz": "O 0.00 0.00 0.00; Sn -0.62 -1.80 0.59; In 1.85 1.04 -0.37; In -1.03 -0.06 -1.92; O 0.92 0.78 -2.36; O -2.24 -1.48 -0.65; O 0.44 -1.67 2.27; O 2.61 -1.08 0.52; O -2.33 -0.19 1.77; In 0.82 0.33 2.87; O -2.59 1.36 -1.02; O 2.06 1.64 1.73; O 0.53 -3.15 -0.45; O -0.53 3.37 -0.17"}, "cell's_gap_eV": {"r²SCAN": 0.91, "HSE06": 1.93, "DD-PBE0": 2.6, "HISS": 2.84, "HSE06, relaxed": 2.03}, "calculated_static_permittivity_in_the_correction": 15.4, "charges": [{"charge": "+1", "starting_structures": "28", "hydrogen_is": "H on metal", "hydrogen": [{"nearest_O_Å": 2.473, "its_metals": "Sn at 1.78 Å (4 O), In at 2.19 Å (5 O)", "Bader_charge_e": -0.43}], "from_the_chosen_site_Å": 0.39, "film's_change": {"furthest_move": "In by 0.81 Å", "move_over_0.5_Å": "2 In and 1 O", "bonds_broken": "2 In–O", "bonds_made": "1 In–O"}, "atoms_within_3.5_Å_xyz": "H 0.00 0.00 0.00; Sn -0.63 -1.52 0.67; In -1.13 0.22 -1.87; O 0.81 1.08 -2.07; In 1.92 1.67 -0.38; O -2.27 -1.11 -0.57; O 2.53 -0.73 0.66; O 0.37 -1.33 2.39; O 0.54 -2.86 -0.33; O -2.28 0.19 1.84; O 1.43 2.04 1.59; O -2.54 1.70 -0.87; In 0.76 0.64 3.06; O -0.92 -1.60 -2.93", "H's_wavenumbers_cm⁻¹": [1660, 891, 592], "formation_energy_eV": {"r²SCAN": 2.12, "HSE06": 1.98, "DD-PBE0": 2.29, "HISS": 2.54, "HSE06, relaxed": 2.01}, "of_which_the_images'_correction_in_r²SCAN_eV": 0.07, "a_lower_form_one_hop_away": {"hop": "from H on metal to a hydroxyl", "barrier_in_r²SCAN_eV": 0.58, "formation_energy_eV": {"r²SCAN": 1.07, "HSE06": 1.06, "DD-PBE0": 1.37, "HISS": 1.99, "HSE06, relaxed": 1.1}}, "to_add_for_a_free_energy_eV": {"for its O, against 0.2 bar of O₂": {"100 °C": -0.39}, "for its H, against 0.05 bar of H₂": {"100 °C": 0.31}, "note": "Those two gases can't be in equilibrium together. In H₂, water sets a far lower potential for O, which wasn't calculated."}}, {"charge": "0", "starting_structures": "2, of which 2 gave electrons to the conduction band", "no_form": "r²SCAN found none here, and the hybrids weren't tried."}, {"charge": "−1", "starting_structures": "74, of which 54 gave electrons to the conduction band and 5 went to another place or bonding", "hydrogen_is": "H on metal", "hydrogen": [{"nearest_O_Å": 2.53, "its_metals": "In at 1.74 Å (3 O), In at 2.44 Å (6 O)", "Bader_charge_e": -0.37}], "trapped_electrons": {"of_the_highest_filled_level": "Sn with 3 O has 25% (and gains 0.97 e), In with 5 O has 5% (and gains 0.14 e)", "closest_of_those_metals": "Sn–In at 2.90 Å, against 3.09 in the perfect film"}, "from_the_chosen_site_Å": 1.41, "film's_change": {"furthest_move": "O by 0.63 Å", "move_over_0.5_Å": "1 O", "bonds_broken": "1 In–O", "bonds_made": "1 In–O"}, "atoms_within_3.5_Å_xyz": "H 0.00 0.00 0.00; In 1.32 0.13 -1.12; In 0.35 -0.75 2.29; O 1.88 0.56 1.59; O -1.18 2.38 -0.78; O -1.22 0.72 2.47; O 0.22 -0.51 -2.89; O 1.99 -2.27 -0.11; O -0.10 -2.71 1.60; Sn -0.97 -2.99 -0.20; In -0.75 3.05 1.08; O -2.90 -1.23 1.10; In -1.73 -1.38 -2.50; O 1.93 2.14 -1.91; O -3.09 0.26 -1.57", "H's_wavenumbers_cm⁻¹": [1633, 720, 529], "trapped_electrons'_Kohn–Sham_level_eV": {"r²SCAN": 0.08, "HSE06": -0.47, "DD-PBE0": -1.11, "HISS": -1.03, "HSE06, relaxed": -0.58}, "formation_energy_eV": {"r²SCAN": 4.23, "HSE06": 3.86, "DD-PBE0": 3.56, "HISS": 3.78, "HSE06, relaxed": 3.76}, "of_which_the_images'_correction_in_r²SCAN_eV": 0.09, "to_add_for_a_free_energy_eV": {"for its O, against 0.2 bar of O₂": {"100 °C": -0.39}, "for its H, against 0.05 bar of H₂": {"100 °C": 0.29}, "note": "Those two gases can't be in equilibrium together. In H₂, water sets a far lower potential for O, which wasn't calculated."}}], "level_(+1/−1)_from_the_conduction_edge_eV": {"r²SCAN": 1.05, "HSE06": 0.94, "DD-PBE0": 0.64, "HISS": 0.62, "HSE06, relaxed": 0.88}, "that_level_with_the_lower_forms_one_hop_away_eV": {"r²SCAN": 1.58, "HSE06": 1.4, "DD-PBE0": 1.1, "HISS": 0.89, "HSE06, relaxed": 1.33}, "stable_charge_at_the_conduction_edge,_before_any_hop": {"r²SCAN": "+1", "HSE06": "+1", "DD-PBE0": "+1", "HISS": "+1", "HSE06, relaxed": "+1"}, "those_methods_agree_on_it": true, "formation_energy_of_this_site's_vacancy_with_no_H,_before_any_settling_elsewhere,_by_charge_eV": {"+2": {"r²SCAN": 1.46, "HSE06": 1.42, "DD-PBE0": 2.02, "HISS": 2.48, "HSE06, relaxed": 1.54}, "0": {"r²SCAN": 2.85, "HSE06": 2.69, "DD-PBE0": 2.71, "HISS": 3.22, "HSE06, relaxed": 2.66}}, "energy_of_filling_it_from_H₂,_for_each_H,_with_electrons_at_the_conduction_edge_eV": {"from charge 0 to +1": {"r²SCAN": -0.72, "HSE06": -0.7, "DD-PBE0": -0.42, "HISS": -0.67, "HSE06, relaxed": -0.65}, "from charge +2 to +1": {"r²SCAN": 0.66, "HSE06": 0.57, "DD-PBE0": 0.26, "HISS": 0.06, "HSE06, relaxed": 0.47}}, "notes": ["At charge −1, in r²SCAN, the highest filled level lies over the conduction edge or within 0.3 eV of it, so in a larger cell the band may take its electrons.", "At charge −1, a start in which the vacancy or its H went to another place or bonding lay 1.1 eV lower in the search."], "note_on_the_runs": "A run of rough relaxations has up to four, with the time of all and the steps of the longest.", "run_times": ["rough r²SCAN relaxations of a search, in our DFT code, 40 runs (150 atoms): 69 to 3,086 s each on 4 vCPUs (AMD EPYC, Intel Xeon).", "relaxations with a learned potential, and not DFT, 2 runs (150 atoms): 6 to 7 s each on one shared H100.", "r²SCAN relaxation and single point, in our DFT code, 3 runs (150 atoms): 162 to 462 s each on 8 vCPUs (AMD EPYC, Intel Xeon).", "single points in HSE06, DD-PBE0, HISS, with the search for lower states, in our DFT code, 3 runs (150 atoms): 39 to 83 s each on one H100.", "HSE06 relaxation and single point, in our DFT code, 3 runs (150 atoms): 21 to 26 s each on one H100.", "r²SCAN force constants by finite differences, in our DFT code, 3 runs (150 atoms): 196 to 358 s each on 8 vCPUs (Intel Xeon).", "the molecule O₂ in each method, in our DFT code (2 atoms): 44 s on one H200.", "the molecule H₂ in each method, in our DFT code (2 atoms): 56 s on one H200.", "single points in r²SCAN, HSE06, DD-PBE0, HISS, with the search for lower states, in our DFT code (150 atoms): 98 s on one H100.", "single points in HSE06, with the search for lower states, in our DFT code (150 atoms): 40 s on one H100."]}